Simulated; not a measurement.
{"formula": "Sc2C", "space_group": "R-3m", "property": "a calculation that gave no result", "of": {"calculation": "magnetocrystalline anisotropy", "settings": {"functional": "r2SCAN", "self-consistent": false}}, "method": {"name": "magnetocrystalline anisotropy, for the crystal as relaxed in r²SCAN", "program": "dft"}, "caution": "The crystal's structure or ground state is in some doubt; see the notes after the results.", "structure": {"cell": {"a": 3.333, "c": 16.594}, "sites": [["Sc", "6c", 0, 0, 0.2593], ["C", "3a", 0, 0, 0]], "relaxed_in": "r²SCAN", "starting_structure": "a calculated one from the Open Quantum Materials Database"}, "ground_state": {"method": "r²SCAN", "program": "dft", "energy_above_hull_meV_per_atom": 0, "magnetic_order": "ferromagnetic", "kind_of_order_is_decided_in_this_method": false}, "notes_on_the_results": {"notes": ["The anisotropy is not settled, since the spins' response to spin–orbit coupling could not be solved.", "The remaining notes are on the crystal's structure and ground state.", "Learned potentials relaxed some other structures of this formula and put them higher, and DFT didn't calculate them, so one may still be lower.", "The magnetic order is undecided, since the lowest states are too close to rank with confidence. DFT often gives a metal weak moments that the real one lacks, so this one's may not be real."]}, "run_times": {"this_calculation": ["r²SCAN single point with force-theorem magnetic anisotropy, stopped by an error (3 atoms, 864 k-points, spin-polarised): 7 s on 16 vCPUs (AMD EPYC)."]}}